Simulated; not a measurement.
{"formula": "AgHg3SbO6", "space_group": "R-3c", "property": "Mössbauer parameters", "of": {"nucleus": "121Sb"}, "method": {"name": "r²SCAN", "program": "dft", "known_error": "In our tests its isomer shifts missed 16 measured ones by 0.5 mm/s on average, and its quadrupole couplings missed 83 measured ones of various elements, three of them Sb's, by 10% in the median."}, "notes": ["The parameters are for atoms at rest. Velocities are for the γ ray of 37.13 keV. The coupling is eQVzz, for the ground level's tabulated quadrupole moment Q of −543 mb (Stone, IAEA, INDC(NDS)-0833, 2021).", "The isomer shift is against InSb, from the density at the nucleus by a straight line that is fitted to the measured shifts of 16 sites. In our tests that line put InSb itself at +0.47 mm/s, and not at zero. How well it ranks similar crystals hasn't been tested.", "Spin–orbit coupling is left out, which can move the gradients at and beside Hg and Sb. In our tests it moved some heavy elements' by next to nothing, and Bi's in Bi₂Se₃ by over half.", "The remaining notes are on the crystal's structure and ground state.", "r²SCAN puts Cu's and Ag's filled d levels too high, so such a compound's gap is typically 0.8 to 1.5 eV too narrow, and can close."], "values": {"sites": {"Sb": {"isomer_shift_mm_per_s": 7.25, "quadrupole_coupling_mm_per_s": 0.05, "Vzz_1e21_V_per_m2": -0.11, "asymmetry": 0, "Vzz_axis": "along c"}}}, "structure": {"cell": {"a": 9.655, "c": 12.609}, "sites": [["Ag", "6a", 0, 0, 0.25], ["Hg", "18e", 0.3427, 0, 0.25], ["Sb", "6b", 0, 0, 0], ["O", "36f", 0.0914, 0.193, 0.4062]], "relaxed_in": "r²SCAN", "starting_structure": "a measured one from the Crystallography Open Database"}, "ground_state": {"method": "r²SCAN", "program": "dft", "energy_above_hull_meV_per_atom": 16, "magnetic_order": "none"}, "notes_on_the_results": {"notes": ["By Löwdin's projections, Sb's valence shell holds 1.03 s and 1.85 p electrons, of which the p orbital along the axis of Vzz holds 0.61 electrons, and the two across it 0.62 each on average. These counts move charge from anions to cations, so they compare only between sites with like neighbours, and to about 0.03 electron. In our tests an imbalance of under 0.2 electron followed the gradient poorly. In a few test crystals an s electron was worth about −19 mm/s of shift, and a p electron +1."]}, "run_times": {"this_property": ["r²SCAN single point with electric field gradients (22 atoms, 112 k-points): 16 s on 4 vCPUs (AMD EPYC).", "r²SCAN single point (22 atoms, 112 k-points): 29 s on 4 vCPUs (AMD EPYC).", "Together these used 3.0 vCPU-minutes."]}}